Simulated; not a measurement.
{"formula": "Sr5In2", "space_group": "Ibam", "property": "plasma frequency and Fermi velocity", "method": {"name": "r²SCAN", "program": "The DFT code and BoltzTraP2 26.3.1", "known_error": "In our tests on 28 metals, its plasma frequencies missed the measured ones by 13% in the median and were mostly too high, most of all in the magnets Fe and FeSn, at 1.7 and 2.6 times the measured."}, "notes": ["BoltzTraP2 interpolated the bands from 1173 irreducible k-points. The sums over the Fermi surface are at 300 K, without spin–orbit coupling. The plasma frequency is Drude's, unscreened. All electrons are taken to have one mean free path λ, which isn't calculated. Correlations that make electrons heavier are left out."], "caution": "Some of these results are doubtful; see the notes after them.", "structure": {"cell": {"a": 8.429, "b": 17.227, "c": 7.789}, "sites": [["Sr", "4a", 0, 0, 0.25], ["Sr", "8g", 0, 0.2323, 0.25], ["Sr", "8j", 0.1463, 0.4178, 0], ["In", "8j", 0.2481, 0.6224, 0]], "relaxed_in": "r²SCAN", "starting_structure": "a calculated one from the Alexandria database"}, "values": {"plasma_frequency_eV": 0.66, "rms_fermi_velocity_1e5_m_per_s": 1.95, "resistivity_times_mean_free_path_1e-16_ohm_m2": 257, "lowest_plasma_frequency_eV": 0.42, "highest_plasma_frequency_eV": 0.82, "resistivity_times_mean_free_path_along_best_axis_1e-16_ohm_m2": 172, "resistivity_times_mean_free_path_along_worst_axis_1e-16_ohm_m2": 557}, "ground_state": {"method": "r²SCAN", "program": "dft", "energy_above_hull_meV_per_atom": 15, "magnetic_order": "none"}, "notes_on_the_results": {"notes": ["The plasma frequency is 0.82 eV along c, 0.68 along a and 0.42 along b, with a root mean square of 0.66. On their own k-mesh, these sums have 0.18 states per eV and atom at the Fermi level.", "The resistivity times λ is 172 × 10⁻¹⁶ Ω m² along c, 246 along a and 557 along b, with a harmonic mean of 257.", "In this method it has few carriers, whose number rests on a slight overlap of the bands, so these figures are only rough."]}, "run_times": {"this_property": ["r²SCAN single point with band energies, 9 runs (14 atoms, 75 k-points): from 9 s (bands at 30 k-points) to 87 s (bands at 1,173 k-points) on 16 vCPUs (AMD EPYC), summing to 5.6 min.", "BoltzTraP2, band interpolation and Boltzmann transport, 5 runs (14 atoms, 10 bands): from 3 s (30 irreducible k-points) to 11 s (1,173 irreducible k-points) on 4 vCPUs (AMD EPYC), summing to 24 s.", "Together these used 91 vCPU-minutes."]}}